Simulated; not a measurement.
{"formula": "NiPd2", "space_group": "Immm", "property": "band gap", "method": {"name": "HSE06, without phonons or spin–orbit coupling", "program": "dft", "known_error": "In our tests HSE06 closed several narrow gaps, of up to 0.3 eV, and an optical one of 0.75 eV. A zero can also be false where the real crystal has a lower symmetry."}, "notes": ["The remaining notes are on the crystal's structure and ground state.", "r²SCAN can give a metal moments that are too large, or that the real one lacks, and can choose the wrong order."], "caution": "The crystal's structure or ground state is in some doubt; see the notes after the results.", "structure": {"cell": {"a": 2.729, "b": 3.627, "c": 8.291}, "sites": [["Ni", "2a", 0, 0, 0], ["Pd", "4i", 0, 0, 0.3402]], "relaxed_in": "r²SCAN", "starting_structure": "a calculated one from the Alexandria database"}, "values": {"band_gap_eV": 0.0}, "ground_state": {"method": "r²SCAN", "program": "dft", "energy_above_hull_meV_per_atom": 46, "band_gap_eV": 0.0, "magnetic_order": "ferromagnetic"}, "notes_on_the_results": {"notes": ["Neither spin has a gap at the Fermi level in HSE06.", "The remaining notes are on the crystal's structure and ground state.", "Another structure of this formula, one from Alexandria in space group I4/mmm, lies 43 meV per atom below the crystal."]}, "run_times": {"this_property": ["HSE06 single point with band energies (3 atoms, 384 k-points, bands at 10 k-points, spin-polarised): 2.5 min on 16 vCPUs (AMD EPYC).", "HSE06 single point (3 atoms, 384 k-points, spin-polarised): 3.0 min on 16 vCPUs (AMD EPYC).", "Together these used 88 vCPU-minutes."]}}